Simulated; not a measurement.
{"formula": "TiV3Ga2", "space_group": "C2/m", "property": "magnetic ground state among collinear orders", "method": {"name": "r²SCAN", "program": "dft", "known_error": "On metals of V to Ni other than oxides and halides in our tests, it told rightly whether a magnet has a net moment or is an antiferromagnet in 82 of 96, made strong magnets' net moments 14% too large on average, and gave moments to 13 of 22 that have no magnetic order. Its competing phases and elements may have used any of our builds. Put on one zero, their energies agreed within 0.13 meV per atom in nine of ten, but about one magnetic run in fifty ended in another state."}, "notes": ["The moments are spins alone, and a site's is that within a sphere whose radius is about 0.4 of its atom's shortest bond.", "A label such as V1 counts that element's sites, in the structure's order.", "Plain r²SCAN's moments in the antiferromagnetic metals that we tested were about right where the measured ones are large, but 1 to 2 μB too high where those are about 2 μB or less. Plain r²SCAN also gives moments, small or large, to many metals that have no magnetic order."], "caution": "Some of these results are doubtful; see the notes after them.", "values": {"magnetic_order": "antiferromagnetic", "kind_of_order_is_decided_in_this_method": true, "net_moment_μB_per_formula_unit": 0.0, "site_moments_μB": {"Ti": [0.51, -0.51], "V1": [0.41, -0.41], "V2": [1.34, -1.34], "V3": [1.35, -1.35]}, "list_of_orders": [{"order": "the ground state's order (spins opposed in all of the V2–V3 pairs at 2.57 Å, all of the V1–V3 pairs at 2.58 Å, none of the V1–V2 pairs at 2.62 Å and all of the Ti–V2 pairs at 2.68 Å)", "energy_meV_per_magnetic_atom": -61}, {"order": "spins opposed in all of the V2–V3 pairs at 2.57 Å, all of the V1–V3 pairs at 2.58 Å and all of the V1–V2 pairs at 2.62 Å (0.1 μB on Ti)", "energy_meV_per_magnetic_atom": -1.6}, {"order": "spins opposed in none of the V2–V3 pairs at 2.57 Å, all of the V1–V3 pairs at 2.58 Å, all of the V1–V2 pairs at 2.62 Å and all of the Ti–V2 pairs at 2.68 Å (0.7 μB on V)", "energy_meV_per_magnetic_atom": -0.6}, {"order": "spins opposed in all of the V2–V3 pairs at 2.57 Å, all of the V1–V3 pairs at 2.58 Å, none of the V1–V2 pairs at 2.62 Å and none of the Ti–V2 pairs at 2.68 Å (0.3 to 1.0 μB on V)", "energy_meV_per_magnetic_atom": 0}]}, "structure": {"cell": {"a": 12.685, "b": 4.225, "c": 8.751, "beta": 132}, "sites": [["Ti", "4i", 0.0887, 0, 0.4637], ["V", "4i", 0.0755, 0, 0.9389], ["V", "4i", 0.2618, 0, 0.8744], ["V", "4i", 0.4182, 0, 0.7858], ["Ga", "4i", 0.2324, 0, 0.3353], ["Ga", "4i", 0.4039, 0, 0.2691]], "relaxed_in": "r²SCAN", "starting_structure": "a calculated one from the Alexandria database"}, "ground_state": {"method": "r²SCAN", "program": "dft", "energy_above_hull_meV_per_atom": 88}, "notes_on_the_results": {"notes": ["By their coarse meshes of k-points, the list's energies can be several meV off.", "Spins are opposed in all of the V2–V3 pairs at 2.57 Å and in none of the V3–V3 pairs at 2.82 Å.", "This is the lowest state found from 61 collinear starts. The list's distances and energies, per magnetic atom, are from rougher runs with fewer k-points, on one structure close to the final one. With the two compared states relaxed and with the full k-points, this state lies 33 meV per magnetic atom below the state that parallel spins led to. Some spins of a parallel start turned over by themselves, so there is no relaxed parallel state to compare with. The list leaves out further states, from +8.9 up. The atoms that count as magnetic here are 2/3 of the V."]}}